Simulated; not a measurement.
{"formula": "Ba2Gd2O5", "space_group": "P4mm", "property": "phonon spectrum", "method": {"name": "harmonic phonons by finite displacements in r²SCAN", "program": "Our DFT code for the forces and phonopy 4.13 for the interpolation, with our own scripts for the force constants and sums", "known_error": "In our tests of r²SCAN, 11 of 136 crystals with a measured structure had an imaginary mode, and in 7 crystals whose lowest mode was at 20i to 73i cm⁻¹, VASP's lay within 9 cm⁻¹ of it."}, "notes": ["The force constants are from frozen waves at 8 distinct wavevectors, on a superlattice that is at least 12 Å across.", "The LO–TO splitting is from Born charges and ε∞ found by perturbation theory in our DFT code with PBEsol, on the crystal as relaxed in PBEsol, so the longitudinal modes and the highest frequency are less sure than the rest.", "The optical frequencies at Γ are without the shift of the longitudinal modes.", "The zone's boundary is listed only where a wave doubles the cell.", "The dispersion's lines are in the reciprocal axes of the conventional cell, and run from Γ up to the wave that doubles the primitive cell. A point with * is interpolated, which is least sure for the lowest branches, and can make a real mode imaginary. At ζ = 0 the longitudinal modes have their shift for that direction.", "A negative frequency is an imaginary one.", "The remaining notes are on the crystal's structure and ground state.", "The gap in r²SCAN is typically 20 to 30% too narrow, by our tests.", "r²SCAN can choose the wrong magnetic order, or give one to a crystal that really has none."], "caution": "Some of these results are doubtful; see the notes after them.", "values": {"has_imaginary_modes": true, "most_imaginary_frequency_cm-1": -107, "most_imaginary_at": "R", "highest_frequency_cm-1": 712, "optical_frequencies_at_gamma_cm-1": [28, 28, 32, 74, 74, 91, 114, 114, 118, 146, 146, 170, 175, 175, 191, 217, 260, 260, 369, 375, 375, 467, 467, 640], "highest_longitudinal_frequency_at_gamma_cm-1": 692, "frequencies_at_zone_boundary_cm-1": {"R": [-107, -31, 49, 61, 76, 80, 88, 94, 103, 107, 157, 159, 167, 170, 179, 205, 218, 257, 260, 297, 316, 351, 371, 461, 475, 595, 685], "M": [-101, -69, -69, 59, 59, 64, 87, 87, 87, 107, 170, 170, 182, 182, 184, 212, 216, 216, 260, 260, 327, 369, 417, 506, 525, 620, 710], "A": [-100, -99, -99, 43, 43, 71, 102, 102, 107, 107, 169, 169, 175, 196, 196, 212, 216, 216, 255, 255, 334, 369, 414, 505, 525, 617, 712], "X": [-65, 24, 60, 60, 67, 80, 85, 94, 103, 127, 134, 160, 166, 167, 177, 184, 204, 263, 271, 297, 311, 351, 376, 461, 478, 600, 677], "Z": [20, 20, 37, 37, 56, 62, 62, 63, 71, 114, 114, 122, 153, 153, 171, 171, 172, 214, 259, 259, 302, 375, 375, 392, 467, 467, 696]}, "dispersion_cm-1": {"(ζ, 0, 0)": {"ζ = 0": [0, 0, 0, 28, 32, 46, 74, 91, 93, 114, 116, 118, 146, 156, 170, 175, 191, 200, 217, 260, 328, 369, 375, 400, 467, 571, 640], "ζ = 1/4*": [-49, 34, 45, 46, 57, 75, 80, 90, 109, 110, 127, 143, 153, 164, 171, 181, 184, 233, 256, 278, 323, 365, 367, 448, 469, 592, 655], "ζ = 1/2": [-65, 24, 60, 60, 67, 80, 85, 94, 103, 127, 134, 160, 166, 167, 177, 184, 204, 263, 271, 297, 311, 351, 376, 461, 478, 600, 677]}, "(ζ, ζ, 0)": {"ζ = 0": [0, 0, 0, 28, 32, 46, 74, 91, 93, 114, 116, 118, 146, 156, 170, 175, 191, 200, 217, 260, 328, 369, 375, 400, 467, 571, 640], "ζ = 1/4": [-56, 20, 35, 48, 63, 67, 75, 82, 105, 108, 146, 147, 155, 164, 172, 191, 208, 225, 262, 291, 306, 368, 391, 474, 498, 603, 675], "ζ = 1/2": [-101, -69, -69, 59, 59, 64, 87, 87, 87, 107, 170, 170, 182, 182, 184, 212, 216, 216, 260, 260, 327, 369, 417, 506, 525, 620, 710]}, "(0, 0, ζ)": {"ζ = 0": [0, 0, 0, 28, 28, 32, 74, 74, 102, 114, 114, 120, 146, 146, 170, 175, 175, 217, 260, 260, 295, 375, 375, 388, 467, 467, 692], "ζ = 1/4*": [15, 15, 31, 31, 36, 46, 69, 69, 91, 114, 114, 121, 150, 150, 172, 173, 173, 216, 259, 259, 298, 375, 375, 390, 467, 467, 694], "ζ = 1/2": [20, 20, 37, 37, 56, 62, 62, 63, 71, 114, 114, 122, 153, 153, 171, 171, 172, 214, 259, 259, 302, 375, 375, 392, 467, 467, 696]}}, "density_of_states": {"bin_width_cm-1": 40, "percent_of_modes": [3, 13, 14, 8, 13, 7, 7, 3, 3, 6, 1, 4, 3, 1, 2, 2, 1, 3], "percent_imaginary": 6.6}, "mean_frequency_cm-1": null, "zero_point_energy_meV_per_atom": null, "vibrational_entropy_J_per_K_mol_atoms": null, "isochoric_heat_capacity_J_per_K_mol_atoms": null}, "structure": {"cell": {"a": 4.452, "c": 8.591}, "sites": [["Ba", "1a", 0, 0, 0], ["Ba", "1a", 0, 0, 0.4594], ["Gd", "1b", 0.5, 0.5, 0.1974], ["Gd", "1b", 0.5, 0.5, 0.6958], ["O", "1b", 0.5, 0.5, 0.9467], ["O", "2c", 0.5, 0, 0.2131], ["O", "2c", 0.5, 0, 0.6284]], "relaxed_in": "r²SCAN", "starting_structure": "a calculated one from the Alexandria database"}, "ground_state": {"method": "r²SCAN", "program": "our DFT code", "energy_above_hull_meV_per_atom": 105, "magnetic_order": "antiferromagnetic"}, "notes_on_the_results": {"notes": ["There are imaginary modes at 6 of the 8 wavevectors that were calculated. The lowest calculated mode is 107i cm⁻¹ at R. It has 94% of its kinetic energy on O. O moves furthest. So the crystal would distort at 0 K, unless zero-point motion prevents it. Heat can make such a structure stable, which harmonic phonons can't show.", "The sums over the modes don't count as values, since they need every mode to be real. With every imaginary mode, which is 6.6% of all, taken as a real one of the same size, the sums over the zone give a mean frequency of 222 cm⁻¹, a zero-point energy of 41.3 meV per atom, and at 298 K an entropy of 32.8 and a heat capacity of 22.0 J/(K·mol of atoms). The lowest gap in the spectrum runs from 340 to 351 cm⁻¹.", "The forces are those of its calculated antiferromagnetic order at 0 K.", "The remaining notes are on the crystal's structure and ground state.", "Another structure of this formula, one built by analogy in space group Pbam, lies 55 meV per atom below the crystal."]}, "run_times": {"this_property": ["Our DFT code, r²SCAN single point (18 atoms, 64 k-points, spin-polarised): 42 s on 4 vCPUs (AMD EPYC).", "Our DFT code, r²SCAN single point, 31 runs (spin-polarised): from 16 s (18 atoms, 64 k-points) to 49 s (36 atoms, 32 k-points) on 16 vCPUs (AMD EPYC), summing to 16 min.", "Our DFT code, r²SCAN single point, 34 runs (36 atoms, 32 k-points, spin-polarised): 23 s to 2.2 min each on 16 vCPUs, summing to 41 min.", "Our DFT code, PBEsol single point (18 atoms, 36 k-points, spin-polarised): 25 s on 4 vCPUs (Intel Xeon Platinum 8259CL).", "Our DFT code, PBEsol single point (18 atoms, 108 k-points, spin-polarised): 9 s on 16 vCPUs (AMD EPYC).", "Our DFT code, PBEsol relaxation (18 atoms, 36 k-points, spin-polarised, 7 steps): 20 s on 4 vCPUs (Intel Xeon 6975P-C).", "Our DFT code, PBEsol single point with band energies, 6 runs (18 atoms, 108 k-points, spin-polarised): from 23 s to 38 s (both of those: bands at 4 k-points) on 4 vCPUs, summing to 3.3 min.", "Our DFT code, PBEsol DFPT permittivity and Born charges with their ground state (18 atoms, 54 k-points, 96-point k-mesh for the field's response in a reduced basis, spin-polarised): 3.1 min on 16 vCPUs (AMD EPYC).", "phonopy, phonon spectrum and thermal properties from given force constants (9 atoms): 2 s on 4 vCPUs (AMD EPYC).", "phonopy, phonon density of states from given force constants (9 atoms): 2 s on 4 vCPUs (AMD EPYC).", "phonopy, phonon dispersion from given force constants (9 atoms): 2 s on 4 vCPUs (AMD EPYC).", "Together these used 16 vCPU-hours."]}}